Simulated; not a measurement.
{"formula": "Zr2PtBe2", "space_group": "P4/mbm", "property": "plasma frequency and Fermi velocity", "method": {"name": "r²SCAN", "program": "The DFT code and BoltzTraP2 26.3.1", "known_error": "In our tests on 28 metals, its plasma frequencies missed the measured ones by 13% in the median and were mostly too high, most of all in the magnets Fe and FeSn, at 1.7 and 2.6 times the measured."}, "notes": ["BoltzTraP2 interpolated the bands from 343 irreducible k-points. The sums over the Fermi surface are at 300 K, without spin–orbit coupling. The plasma frequency is Drude's, unscreened. All electrons are taken to have one mean free path λ, which isn't calculated. Correlations that make electrons heavier are left out."], "structure": {"cell": {"a": 6.41, "c": 3.68}, "sites": [["Zr", "4g", 0.1737, 0.6737, 0], ["Pt", "2b", 0, 0, 0.5], ["Be", "4h", 0.3769, 0.8769, 0.5]], "relaxed_in": "r²SCAN", "starting_structure": "a calculated one from the Open Quantum Materials Database"}, "values": {"plasma_frequency_eV": 3.48, "rms_fermi_velocity_1e5_m_per_s": 3.34, "resistivity_times_mean_free_path_1e-16_ohm_m2": 15.6, "lowest_plasma_frequency_eV": 2.01, "highest_plasma_frequency_eV": 5.31, "resistivity_times_mean_free_path_along_best_axis_1e-16_ohm_m2": 7.24, "resistivity_times_mean_free_path_along_worst_axis_1e-16_ohm_m2": 37.0}, "ground_state": {"method": "r²SCAN", "program": "dft", "energy_above_hull_meV_per_atom": 0, "magnetic_order": "none"}, "notes_on_the_results": {"notes": ["The plasma frequency is 2.01 eV in the ab plane and 5.31 along c, with a root mean square of 3.48. On their own k-mesh, these sums have 0.63 states per eV and atom at the Fermi level.", "The resistivity times λ is 37.0 × 10⁻¹⁶ Ω m² in the ab plane and 7.24 along c, with a harmonic mean of 15.6."]}, "run_times": {"this_property": ["r²SCAN single point with band energies (10 atoms, 300 k-points, bands at 60 k-points): 16 s on 4 vCPUs (Intel Xeon).", "r²SCAN single point with band energies, 4 runs (10 atoms, 300 k-points): from 7 s to 14 s (both of those: bands at 320 k-points) on 16 vCPUs (Intel Xeon), summing to 37 s.", "BoltzTraP2, band interpolation and Boltzmann transport, 3 runs (10 atoms): from 4 s (9 bands, 60 irreducible k-points) to 5 s (10 bands, 343 irreducible k-points) on 4 vCPUs (AMD EPYC), summing to 14 s.", "Together these used 12 vCPU-minutes."]}}